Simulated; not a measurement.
{"formula": "GdAgSe2", "space_group": "I4_1md", "property": "piezoelectric response", "method": {"name": "r²SCAN+rVV10, from the Berry phases and stresses of strained cells, the Born charges and the vibrations at Γ, at 0 K", "program": "dft", "known_error": "In our tests of r²SCAN on three crystals like wurtzite, d₃₃ was 2 to 20% from the measured one, and a soft crystal's coefficients, or those whose electrons' and atoms' parts largely cancel, can be much further off; none of those tests was on a magnet."}, "notes": ["The remaining notes are on the crystal's structure and ground state.", "r²SCAN+rVV10 can choose the wrong magnetic order, or give one to a crystal that really has none."], "caution": "Some of these results are doubtful; see the notes after them.", "structure": {"cell": {"a": 5.7, "c": 12.107}, "sites": [["Ag", "4a", 0, 0, 0], ["Gd", "4a", 0, 0, 0.4749], ["Se", "4a", 0, 0, 0.2359], ["Se", "4a", 0, 0, 0.712]], "relaxed_in": "r²SCAN+rVV10", "starting_structure": "a calculated one from the Materials Project"}, "values": {"largest_longitudinal_e_C_per_m2": null, "largest_longitudinal_d_pC_per_N": null, "largest_shear_d_pC_per_N": null, "size_of_hydrostatic_d_pC_per_N": null, "largest_longitudinal_g_mV_m_per_N": null, "largest_thickness_coupling_k2_percent": null, "largest_shear_thickness_coupling_k2_percent": null, "largest_clamped_film_e31f_C_per_m2": null, "largest_harvesting_figure_GPa": null, "e_C_per_m2": null, "d_pC_per_N": null}, "ground_state": {"method": "r²SCAN+rVV10", "program": "dft", "energy_above_hull_meV_per_atom": 38, "magnetic_order": "antiferromagnetic"}, "notes_on_the_results": {"notes": ["Those differ slightly, which adds to the error of any difference between the runs, and can by itself fail a check.", "No reliable coefficients were found. The lowest vibration at Γ has a frequency of 19i cm⁻¹, which is within its error of zero, so the calculation can't tell whether the crystal would distort. That vibration's kinetic energy is 75% Ag, 15% Se and 10% Gd.", "The remaining notes are on the crystal's structure and ground state.", "The crystal lies 38 meV per atom above another structure of this formula, one from Alexandria in space group P-42_1m.", "At its size, the gap in r²SCAN+rVV10 is typically 20 to 40% too narrow, by our tests, and can be under half the real one."]}, "run_times": {"this_property": ["r²SCAN+rVV10 finite-difference Γ-point phonons with their ground state (16 atoms, 60 k-points, spin-polarised): 12 min on 16 vCPUs (AMD EPYC).", "r²SCAN+rVV10 single point with Berry-phase polarisation, 25 runs (16 atoms, 5×5×5 k-mesh, spin-polarised): 36 to 95 s each on 16 vCPUs, summing to 33 min.", "HSE06 single point (16 atoms, 3×3×3 k-mesh, spin-polarised): 81 s on 16 vCPUs (AMD EPYC).", "HSE06 DFPT permittivity and Born charges with their ground state (16 atoms, 3×3×3 k-mesh, spin-polarised): 36 min on 32 vCPUs (AMD EPYC).", "PBEsol single point (16 atoms, 36 k-points, spin-polarised): 23 s on 4 vCPUs (AMD EPYC).", "PBEsol single point (16 atoms, 90 k-points, spin-polarised): 27 s on 16 vCPUs (AMD EPYC).", "PBEsol single point with band energies, 3 runs (16 atoms, 90 k-points, spin-polarised): from 26 s (bands at 20 k-points) to 85 s (bands at 121 k-points) on 16 vCPUs (AMD EPYC), summing to 2.4 min.", "PBEsol DFPT permittivity and Born charges with their ground state (16 atoms, 90 k-points, 6×6×6 k-mesh for the density and further k-points of its own for the field's response, spin-polarised): 5.4 min on 32 vCPUs (AMD EPYC).", "r²SCAN+rVV10 finite-difference Γ-point phonons with their ground state (16 atoms, 240 k-points, spin-polarised): 2.4 h on 16 vCPUs (AMD EPYC).", "Together these used 73 vCPU-hours."]}}